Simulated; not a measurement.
{"formula": "Tl2HfSe3", "space_group": "P2_1/m", "property": "point defect", "of": {"defect": "Se on Tl's site", "site": ["Tl", "2e", 0.0639, 0.25, 0.1587]}, "method": {"name": "HSE06 supercell at one k-point, with the atoms held where r²SCAN+rVV10 left them after a search in PBEsol, and corrected for its size", "program": "VASP 6.6.1, with our DFT code for the band gap and the permittivities, our DFT code for the step to the valence-band top, and pydefect 0.10.1 for the correction", "known_error": "This sort of defect wasn't checked systematically, but donors' levels deeper than 0.1 eV were 0.3 eV from measured ones on average, and anion vacancies' 0.5 eV. Any check of this hybrid's levels against measurement, here or in the notes, used r²SCAN's step from the supercell's highest filled level to the valence-band top. None was repeated with the hybrid's own step, which is used here. That step is calculated in our DFT code, and is taken to be the same in VASP."}, "notes": ["Charges from +3 to −1 were calculated, in a supercell of 48 atoms whose images lie 11.3 Å apart. There, at one mean-value k-point, away from Γ, VASP relaxed 19 defect structures with PBEsol, and then, with r²SCAN+rVV10, the best at each charge that the defect held. A relaxation stops, often at its first step in the second functional, once it is predicted to gain under 4 meV more in the first or 8 meV in the second, and that gain is counted. One that runs out of steps may have up to 50 meV left. The size correction (after Kumagai and Oba) uses a static permittivity of 21 to 29 by axis. Of two sites it is on the one that is lowest at a charge of +3, by 0.60 eV in PBEsol. Its other charges were started only there, and on another site its levels may differ.", "Only the nearest neighbours are listed, so longer bonds may be left out.", "The remaining notes are on the crystal's structure and ground state.", "Without spin–orbit coupling, a narrow gap in r²SCAN+rVV10 of a compound of Sb, Te, Hg or Tl can be too wide as well as too narrow.", "With spin–orbit coupling a gap in r²SCAN+rVV10 is usually too narrow, so it needn't be nearer the real one than the gap without."], "structure": {"cell": {"a": 8.146, "b": 3.882, "c": 10.623, "beta": 97.39}, "sites": [["Tl", "2e", 0.0639, 0.25, 0.1587], ["Tl", "2e", 0.7504, 0.25, 0.5038], ["Hf", "2e", 0.4101, 0.25, 0.8345], ["Se", "2e", 0.1307, 0.25, 0.69], ["Se", "2e", 0.4526, 0.25, 0.2891], ["Se", "2e", 0.6913, 0.25, 0.0139]], "relaxed_in": "r²SCAN+rVV10", "starting_structure": "a measured one from the Crystallography Open Database"}, "values": {"host_band_gap_eV": 1.02, "stable_charges": [1, -1], "transition_levels": [{"charges": "+1/-1", "above_valence_band_eV": 0.19, "below_conduction_band_eV": 0.83}]}, "ground_state": {"method": "r²SCAN+rVV10", "program": "our DFT code", "energy_above_hull_meV_per_atom": 0, "magnetic_order": "none"}, "notes_on_the_results": {"notes": ["VASP then ran HSE06 on three of the defect's structures and on the perfect cell, with the atoms held. Those are the states that were stable in r²SCAN or might become so, and the hybrid hasn't tested any other charge. The valence-band top is the perfect cell's highest level, moved by HSE06's own step from its k-point to the true top, and the gap of 1.0 eV is HSE06's by our DFT code. These values leave out spin–orbit coupling, which narrows the ground state's gap by 0.13 eV. The step from the perfect cell's highest filled level to the valence-band top is 0.38 eV, by two HSE06 runs in our DFT code on r²SCAN+rVV10's structures: the perfect supercell at its one k-point, and the crystal's own cell on a k-mesh. Having only one k-point shifts that level, usually downwards through the exact exchange, and counting the step from it cancels that error.", "As the Fermi level rises through the gap, the defect's charge goes from +1 to −1. (+1/−1) lies 0.19 eV above the valence-band top and 0.83 eV below the conduction-band bottom. It takes more than one electron at once (negative U), and there the charge 0 lies 0.18 eV higher by a hydrogen-like estimate.", "Counting from the valence-band top, the study from r²SCAN+rVV10's energies, in the same gap, has (+1/−1) at 0.11 eV.", "At a charge of +1, it has 2 Se at 2.38 Å, where Tl had 6 Se at 3.09 to 3.47 Å (of which 4 Se are now 3.58 to 4.49 Å away), and lies 1.3 Å off the site. At a charge of −1, it has 2 Se at 2.36 to 3.46 Å, where Tl had 6 Se at 3.09 to 3.47 Å (of which 4 Se are now 3.72 to 4.53 Å away), and lies 1.5 Å off the site."]}, "run_times": {"this_property": ["Our DFT code, r²SCAN single point, 2 runs (12 atoms): 16 s (30 k-points) and 35 s (120 k-points) on 4 vCPUs (AMD EPYC).", "Our DFT code, r²SCAN single point with band energies (12 atoms, 72 k-points, bands at 137 k-points): 18 s on 16 vCPUs (AMD EPYC).", "Our DFT code, r²SCAN single point with band energies (12 atoms, 72 k-points, bands at 28 k-points): 30 s on 4 vCPUs (AMD EPYC).", "Our DFT code, HSE06 single point with band energies (12 atoms, 48 k-points, bands at 1 k-point): 3.3 min on 16 vCPUs (AMD EPYC).", "Our DFT code, r²SCAN single point with band energies (12 atoms, 70 k-points, bands at 4 k-points): 19 s on 4 vCPUs (AMD EPYC).", "Our DFT code, r²SCAN DFPT Γ-point phonons, permittivity and Born charges with their ground state (12 atoms, 72 k-points, 270-point k-mesh for the density and further k-points of its own for the field's response): 11 s on one H100 GPU.", "pydefect, finite-size charge corrections, 20 runs: 1 to 3 s each on 4 vCPUs, summing to 40 s.", "Our DFT code, HSE06 single point of the perfect supercell for the step to the valence-band top (48 atoms, 1 k-point): 13 s on 16 vCPUs (Intel Xeon).", "Our DFT code, HSE06 single point with band edges for the step to the valence-band top (12 atoms, 63 k-points): 18 s on 16 vCPUs (Intel Xeon).", "Its runs, timed or not, include those on the perfect crystal, and the semilocal search for the defect's structures."]}}